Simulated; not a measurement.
{"material": "amorphous SiO₂/largely crystalline HfO₂ with an oxide layer of 75% Lu and 25% Ti", "family": "dipole layers between amorphous silica and largely crystalline hafnia", "design": {"dopant": "Lu", "codopant": "Ti", "share": 25}, "added_cations_1e14_per_cm2": {"Lu": 5.44, "Ti": 1.81}, "method": "Learned potentials made this structure. NEP89 quenched the two films, and PET-MAD relaxed them, and then, with every mass set to 25 u, melted the middle of the stack at 5000 K, held it at 3200 K for 4.5 ps, cooled it to 1400 K in 9 ps and then to 100 K, and relaxed it. r²SCAN in our DFT code at 500 eV (PAW, Γ point, dipole correction) then relaxed it for up to 12 steps, towards 0.12 eV/Å. Atoms tagged 0 stayed where the potentials put them, and those tagged 2 moved as one body. The undoped stacks' and crystalline oxides' values were calculated beforehand in our DFT code, with the same PAW files. A threshold shift is the vacuum step of a blank, which is the same stack with a layer of HfO₂, less this stack's.", "check_against_measurements": {"summary": "This method missed its check against measured shifts twice. At first, against the stack with no layer, only three of La, Al, Y, Mg and Sc had the right sign, where four were asked. The blank was brought in after that, and Ti, Ta, Sr and three lanthanides were tried, the last with Y standing in for them in the melt. Differences between layers were then 0.32 V off (root mean square), where 0.25 was allowed and predicting no change gives 0.44. Against the blank, ten of the 11 shifts were too negative, and two of the three measured as positive weren't reproduced. The most negative shift was about twice the largest reported for it, and for the four new elements with negative measured shifts, differences were no better than predicting none. So the check supports a large change's direction, and not its size. Most measured doses are unknown, and two values are inferred from abstracts. The other elements, and the gap, thickness and energy, are unchecked.", "properties": {"threshold shift": {"bar": "missed, with differences between layers 0.32 V off, where 0.25 was allowed and predicting no change gives 0.44, and two of three measured positive shifts not reproduced", "least_change_taken_as_resolved": "0.75 V"}}}, "limits": "There is no silicon channel, gate metal or fixed charge, and the layer was put at the interface by hand. The potentials have no explicit long-range electrostatics. PET-MAD's energies favour large dipoles more than r²SCAN's do, so it probably exaggerates differences between layers. The slab's free faces can set its gap. The melt's height is fixed by an assumed volume for each oxide, which the added thickness mostly repeats.", "zero_of_the_shifts": "The blank only adds HfO₂ to HfO₂, which should shift nothing, yet its vacuum step lies 0.26 ± 0.05 V from that of the stack with no layer, for an unknown cause. So the zero of these shifts is unsure by about that much, and those from the blank were mostly more negative than the measured ones. This layer's mean shift is negative from the blank and positive from the stack with no layer, so the calculation doesn't show which way it moves a threshold.", "cells": 128, "threshold_shift_V": {"mean": -0.221, "standard_error": 0.071}, "added_thickness_angstrom": {"mean": 2.44, "standard_error": 0.023}, "slab_gap_r2SCAN_plus_HSE06_opening_eV": {"mean": 4.614, "standard_error": 0.043}, "energy_per_cation_from_crystalline_oxide_eV": {"mean": 0.164, "standard_error": 0.029}, "single_cells_shifts_V": [-0.3, -0.54, -1.56, -0.51, -0.49, 0.14, -0.06, -0.13, -0.5, -0.22, -1.15, -0.42, -0.19, 0.68, 0.18, 0.01, -0.96, -0.56, 0.34, 0.69, -1.58, -1.18, 0.55, -0.05, -0.05, 1.44, -1.23, 0.69, 0.15, -0.3, 0.99, -1.55, -0.7, 0.3, 0.01, -1.76, -0.4, 0.3, 0.08, -1.25, -1.54, 0.66, -0.92, -1.06, 1.23, 0.66, 0.8, 0.77, 0.0, -1.18, 0.83, -0.76, 0.83, 0.41, -0.72, -0.28, -0.14, -0.27, 0.35, -0.2, -0.61, -0.52, -0.27, -0.98, -1.09, -1.22, -1.39, -0.07, -1.98, 0.06, -1.2, -0.32, 2.83, 0.81, -1.08, 0.24, 0.31, -1.73, 0.2, -0.04, 0.16, 0.23, -0.73, -0.23, 1.31, -1.15, -0.55, 1.67, -0.34, -0.19, -0.72, 0.11, 0.7, -1.37, -0.02, 0.52, -1.21, -0.63, -1.13, -0.46, -0.23, -0.4, 1.36, -0.47, 0.91, -0.24, -1.25, 0.13, 1.02, -1.35, 0.11, -0.82, -0.6, -0.62, 0.05, 0.76, -0.98, -0.71, -1.22, -0.14, 0.2, 0.48, 0.42, 0.35, -0.61, -0.6, 0.17, -0.22], "report": "Means over 128 cells, each ± its standard error. Learned potentials melted, quenched and relaxed them, and r²SCAN relaxed their middles further.\nThreshold shift from the blank: −0.22 ± 0.07 V. Single cells scatter by 0.81 V, with quartiles of −0.72, −0.22 and +0.26 V.\nThat is a dipole of −0.08 ± 0.03 D for each added cation, counted positive where the hafnia's side is positive.\nFrom the stack with no layer, the shift would be +0.04 ± 0.07 V. The check against measurements didn't settle which zero is better.\nFormal ionic charges on the same atoms, with no electronic screening, would give −0.12 ± 0.28 V from the blank.\nIn 4 of the cells, HSE06 at fixed atoms moves the shift by −0.04 ± 0.03 V. That isn't included.\nNo measured shift was compared for Lu.\nMeasured with Ti alone, in other stacks: about +0.25 V for 1 nm of its oxide (Maeng et al., Applied Physics Letters 96, 082905, 2010).\nLu: effective coordination number 5.2, with Lu–O bonds of 2.20 Å. Of its oxygens, 46% also bind Si and 55% Hf. Its depths have a standard deviation of 1.8 Å.\nTi: effective coordination number 4.3, with Ti–O bonds of 1.87 Å. Of its oxygens, 29% also bind Si and 54% Hf. Its depths have a standard deviation of 1.9 Å.\nAgainst the stack with no layer, Si–O–Si bridges change by −3.0 ± 0.2 a cell, and oxygens on just one Si by +6.1 ± 0.4. Against the blank, whose HfO₂ itself opens about two bridges, they change by −1.0 ± 0.2 and +2.0 ± 0.4.\nThickness added to the stack with no layer: +2.44 ± 0.02 Å. The melt was held 2.49 Å taller, by an assumed 34.4 Å³ for each added cation with its oxygen, so this thickness mostly repeats an input.\nGap of the whole slab: 4.61 ± 0.04 eV, against 5.09 in the blank. It is r²SCAN's mean of 3.29 eV, plus the 1.32 eV that HSE06 adds in 4 of the cells.\nIn r²SCAN the highest filled state lies 92% on O, with 28% in the two unmelted outer layers. In r²SCAN the lowest empty state lies 68% on Ti, 23% on O, 7% on Hf, with 5% in the two unmelted outer layers. A state's shares are as our DFT code divides it among the atoms, and another division would give other shares.\nEnergy to take in a cation from Lu₂O₃ (space group 206, relaxed in r²SCAN in VASP) and TiO₂ (space group 136, relaxed in r²SCAN in VASP): +0.16 ± 0.03 eV. It includes what the fast quench leaves in the glass.\nr²SCAN's root mean square force on the melted atoms was 0.18 eV/Å before it relaxed them. The largest force left in a cell has a median of 0.10 eV/Å, and is at most 3.35.", "run_times": ["melt and quench of 2 cells with the learned potential PET-MAD, 64 runs (165 atoms): 2,186 to 5,502 s each on 4 vCPUs (AMD EPYC, Intel Xeon).", "r²SCAN relaxation in our DFT code, 128 runs (165 atoms): 105 to 862 s each on 16 vCPUs (AMD EPYC, Intel Xeon).", "HSE06 single point in our DFT code, 4 runs (165 atoms): 472 to 562 s each on 16 vCPUs (AMD EPYC)."]}